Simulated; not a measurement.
{"formula": "Y4Al2O9", "space_group": "P2_1/c", "property": "doping limits", "method": {"name": "r²SCAN supercells of the charged native defects, at one k-point, corrected for their size, and set against HSE06's band edges", "program": "VASP 6.6.1, with our DFT code for the band edges and the permittivity, and pydefect 0.10.1 for the correction", "known_error": "Where two crystals' limits differed by 0.75 eV or more, the one with the lower value had reached the higher measured carrier density in 26 of 26 p-type pairs, mostly against three oxides, and 36 of 47 n-type ones, and in wide gaps the limits can be too hopeful by 0.7 eV or more."}, "notes": ["The limits are from vacancies of Y, Al and O; interstitial Y, Al and O; the antisites O on Y, O on Al, Y on O and Al on O. Of the sites of Y and O, only three each were calculated. Net charges are in brackets, with any spin. With its electrons paired, each is taken at its usual charges, or, if it has none, at growing charges of both signs, up to one that is too great for it, and beyond 4 only as far as its ions' full charges lead. Unpaired electrons are tried where one of those states has a level for them. A listed state needn't be the defect's stable one anywhere in the gap, and at a high charge may include carriers that the host traps beside it. The supercell has 120 atoms, and its images lie 11.2 Å apart. There, at one mean-value k-point, away from Γ, VASP relaxed 147 defect structures with PBEsol, and then, with r²SCAN, each defect's best at each charge that it held. A relaxation stops, often at its first step in the second functional, once it is predicted to gain under 4 meV more in the first or 8 meV in the second, and that gain is counted. One that runs out of steps may have up to 50 meV left. The size correction (after Kumagai and Oba) uses a static permittivity of 12.4 to 14.3 by axis.", "A limit is the Fermi level at which the first of these native defects costs nothing, and says nothing of whether a dopant dissolves or is shallow.", "The remaining notes are on the crystal's structure and ground state.", "The gap in r²SCAN is typically 20 to 30% too narrow, by our tests."], "caution": "Some of these results are doubtful; see the notes after them.", "values": {"host_band_gap_eV": 6.13, "p_type_limit_above_valence_band_eV": 1.44, "n_type_limit_below_conduction_band_eV": 0.53, "growth_for_these_limits": "the best for each doping"}, "structure": {"cell": {"a": 7.347, "b": 10.415, "c": 11.135, "beta": 108.35}, "sites": [["Y", "4e", 0.0852, 0.117, 0.4117], ["Y", "4e", 0.2321, 0.6118, 0.7131], ["Y", "4e", 0.2764, 0.0941, 0.8051], ["Y", "4e", 0.4092, 0.6326, 0.0587], ["Al", "4e", 0.0883, 0.6801, 0.3842], ["Al", "4e", 0.4551, 0.1748, 0.1243], ["O", "4e", 0.0258, 0.5244, 0.3293], ["O", "4e", 0.0332, 0.2286, 0.7477], ["O", "4e", 0.1134, 0.7366, 0.5366], ["O", "4e", 0.1891, 0.0033, 0.6064], ["O", "4e", 0.3185, 0.7228, 0.3824], ["O", "4e", 0.3218, 0.2366, 0.9779], ["O", "4e", 0.3334, 0.0002, 0.3911], ["O", "4e", 0.4329, 0.0104, 0.1414], ["O", "4e", 0.4759, 0.2418, 0.7659]], "relaxed_in": "r²SCAN", "starting_structure": "a calculated one from the Materials Project"}, "ground_state": {"method": "r²SCAN", "program": "our DFT code", "energy_above_hull_meV_per_atom": 22, "magnetic_order": "none"}, "notes_on_the_results": {"notes": ["Aligned by the mean electrostatic potential, HSE06's valence-band top lies 0.77 eV below r²SCAN's, and its conduction-band bottom 0.21 eV above r²SCAN's, whose gap is 5.14 eV with the supercell's settings. The chemical potentials are bounded by the crystal's competing phases, calculated in our DFT code with r²SCAN at 0 K, and by O₂ at 1000 K and 1 bar, with free energies from CODATA and the NIST-JANAF tables. Any lower form of its own formula is ignored. These energies put the crystal 22 meV per atom above its competing phases of other formulas, which is within the functional's error, so it is taken as level with them, which narrows the chemical potentials' range or fixes them.", "p-type limit: 1.44 eV, counted from the valence-band top into the gap. With the Fermi level there, interstitial Al (3+) costs nothing. This is with chemical potentials, counted from the elements at 0 K, of −8.03 eV for Y, −6.86 eV for Al and −1.10 eV for O, in equilibrium with O₂ gas at 1000 K and 1 bar, solid Y₂O₃ from the Materials Project and solid YAlO₃ from the Materials Project.", "In that growth, with the Fermi level at the valence-band top, the formation energies, in the order in which the donors would pin it, are −4.33 eV for interstitial Al (3+), −2.73 eV for the O vacancy (2+), −3.20 eV for interstitial Y (3+), −5.29 eV for Al on O (5+), −3.53 eV for Y on O (5+), −1.92 eV for Al on O (4+, spin 1/2), −0.80 eV for Y on O (4+, spin 1/2), 1.03 eV for Al on O (3+), 1.52 eV for Y on O (3+), 2.12 eV for O on Al (3+, spin 1), 1.73 eV for interstitial Y (2+, spin 1/2), 2.70 eV for O on Al (2+, spin 1/2), 1.47 eV for the O vacancy (+, spin 1/2), 5.61 eV for Al on O (2+, spin 1/2), 6.10 eV for Y on O (2+, spin 1/2), 3.94 eV for O on Al (+, spin 1), 5.89 eV for O on Y (+, spin 1), 10.32 eV for Al on O (+) and 11.76 eV for Y on O (+). Interstitial Al (3+) has 5 O at 1.76 to 1.95 Å.", "n-type limit: 0.53 eV, counted from the conduction-band bottom into the gap. With the Fermi level there, interstitial O (2−) costs nothing. This is with chemical potentials, counted from the elements at 0 K, of −1.36 eV for Y, −0.19 eV for Al and −5.55 eV for O, in equilibrium with solid Y₂O₃ from the Materials Project, solid YAlO₃ from the Materials Project and solid YAl₂ from the Materials Project.", "In that growth, with the Fermi level at the conduction-band bottom, the formation energies, in the order in which the acceptors would pin it, are −1.05 eV for interstitial O (2−), −0.59 eV for the Y vacancy (3−), 0.17 eV for O on Y (5−), 0.36 eV for the Al vacancy (3−), 0.95 eV for O on Al (5−), 1.91 eV for Al on O (4−, spin 1/2), 1.77 eV for Al on O (3−), 3.33 eV for O on Y (4−, spin 1/2), 3.77 eV for O on Al (4−, spin 1/2), 2.46 eV for Al on O (2−, spin 1/2), 5.02 eV for Y on O (4−, spin 1/2), 5.05 eV for Y on O (3−), 3.66 eV for the Y vacancy (2−, spin 1/2), 5.52 eV for O on Y (3−), 3.74 eV for the Al vacancy (2−, spin 1/2), 6.36 eV for O on Al (3−), 5.42 eV for Y on O (2−, spin 1/2), 2.78 eV for interstitial O (−, spin 1/2), 3.22 eV for Al on O (−), 9.41 eV for O on Al (2−, spin 1/2), 9.54 eV for O on Y (2−, spin 1/2), 6.14 eV for Y on O (−), 12.58 eV for O on Al (−) and 13.54 eV for O on Y (−). Where a defect costs more at a greater charge, by these energies it never takes that charge with the Fermi level in the gap. Interstitial O (2−) has 2 Al at 1.82 Å and 1 Y at 2.24 Å.", "HSE06 often falls short in a gap this wide. DD-RSH-CAM, a hybrid whose exact exchange follows the crystal's screening in r²SCAN, puts the band edges 7.8 eV apart, by our DFT code and without spin–orbit coupling. In oxides that is often 0.5 eV or more too wide. With its edges in place of HSE06's, the same defects would give a p-type limit of 2.63 eV and an n-type limit of 0.96 eV. In our tests on four oxides and nitrides, published n-type limits lay within about 0.2 eV of DD-RSH-CAM's, and three p-type ones between the two hybrids'.", "O on Y (3+), O on Y (2+) and O on Al (4+) are left out, since each doesn't hold that charge here, and takes electrons from the valence band or from distant atoms. Whether a defect holds a charge was tested only in PBEsol or r²SCAN, so a state that is left out might be held with the Fermi level between r²SCAN's band edge and HSE06's.", "Another form of this crystal is 2 meV per atom lower, so this one may be unstable to a distortion that this supercell can't hold."]}, "run_times": {"this_property": ["Our DFT code, r²SCAN single point (60 atoms, 12 k-points): 17 s on 16 vCPUs (AMD EPYC).", "Our DFT code, HSE06 single point with band energies (60 atoms, 6 k-points, bands at 1 k-point): 2.3 min on 32 vCPUs (AMD EPYC).", "Our DFT code, r²SCAN single point with band energies (60 atoms, 36 k-points, bands at 4 k-points): 21 s on 16 vCPUs (AMD EPYC).", "Our DFT code, r²SCAN DFPT Γ-point phonons, permittivity and Born charges with their ground state (60 atoms, 12 k-points, further k-points of its own for the field's response): 6.9 min on 16 vCPUs (AMD EPYC).", "pydefect, finite-size charge corrections, 193 runs: 2 to 4 s each on 4 vCPUs, summing to 8.0 min.", "Our DFT code, r²SCAN DFPT permittivity and Born charges with their ground state (60 atoms, 12 k-points, further k-points of its own for the field's response): 59 s on 16 vCPUs (AMD EPYC).", "Our DFT code, RPA@r²SCAN dielectric matrix at one q-point with its ground state (60 atoms, 2 k-points, 3,374 empty bands, 100 eV screening cutoff): 6.9 min on 16 vCPUs (AMD EPYC).", "Our DFT code, DD-RSH-CAM single point (60 atoms, 6 k-points): 2.8 min on 32 vCPUs (AMD EPYC).", "Our DFT code, DD-RSH-CAM's screened stand-in single point with band energies (60 atoms, 6 k-points, bands at 1 k-point): 3.4 min on 32 vCPUs (AMD EPYC).", "Its runs, timed or not, include those on the perfect crystal, and any on an element, but not those behind its hull of competing phases."]}}